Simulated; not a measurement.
{"material": "A free film of polar orthorhombic (Pca2₁) ZrO2 with (111) faces, 5 layers of cations thick, at its crystal's own lattice, with 1 × (O replaced by 2 Cl) on each face of the cell", "series": ["A free film of polar orthorhombic (Pca2₁) ZrO2 with (111) faces, 5 layers of cations thick, at its crystal's own lattice, with both faces ended alike. What changes is the ending.", "A free film of a compound in the phase polar orthorhombic (Pca2₁) with (111) faces, 5 layers of cations thick, at its crystal's own lattice, with 1 × (O replaced by 2 Cl) on each face of the cell. What changes is the compound.", "A free film of ZrO2 with faces that come from the fluorite cube's {111}, 5 layers of cations thick, at its crystal's own lattice, with 1 × (O replaced by 2 Cl) on each face of the cell. What changes is the phase and its face."], "method": "Plane-wave PAW DFT in VASP 6.6.1, with static nuclei and a 600 eV cutoff, on a neutral periodic film of Zr20O38Cl4 with 14 Å of vacuum and a dipole correction. It was cut from the crystal's r²SCAN+rVV10 structure (indexed on a cell of 5.273, 5.062 and 5.085 Å at 90.0°, 90.0° and 90.0°), with a face of 7.175 × 7.310 Å at 60.8°. Energies are on a 1×2 k-mesh that is shifted off Γ. Levels are on a 2×2 one with Γ, which can miss a band's edge, and so are HSE06's energies, as differences from r²SCAN+rVV10's. One-shot HSE06 is HSE06's energy and levels on r²SCAN+rVV10's orbitals, without self-consistency. There is no vibrational energy, substrate or electrode. The learned potential PET-MAD, with an electrostatic term of ours, relaxed 876 arrangements of a face on 1 cut of the crystal, with the inside held, and then 48 whole films. It also relaxed 2 starts made from the forms that like films take at another thickness or strain, in a smaller cell or in a like compound. With steps from PET-MAD, r²SCAN+rVV10 relaxed 5 structures, and this is the lowest that keeps the phase. The others ended +0.03, +0.11, -0.55 and -0.56 eV from it. No larger cell was searched, and no other phase unless this film or a like one fell into it. Every atom was free, with no symmetry. The other functionals' values are single points on that structure and on its crystal's. By our own marks, a film keeps its phase if at most a twentieth of its middle layers' bonds break, as few are new, and as vectors they lie within 0.35 Å of the crystal's on average. A bond that moves by over 1.2 Å counts as broken.", "known_errors": ["We have no measured energy for this sort of ending.", "The crystals' ionisation energies in HSE06, one-shot or self-consistent, against 9 from photoemission on oxides and GaN: 7% off on average (our mark is 10%), and 3 are too large in size; the changes between them are 71% off (mark 50%), and 24 of 27 go the right way. This missed our marks.", "A search with twice the effort, from another seed, found a lower form, by over 0.02 J/m², in 3 of 34 films with an ending or moved ions that keep their phase. The largest gain was 0.09 J/m², or 8% of their mean surface energy.", "The records give the forms so found, but a film with no such start may have missed as much.", "In PBEsol, Quantum ESPRESSO's energies for each area differ from VASP's by 1.1% on average, in 82 of our bare films.", "On average over the 319 of our bare ZrO2 films that had both, one-shot HSE06 differs from self-consistent HSE06 by 0.2% in the energy for each area, +0.05 eV (+0.6%) in the ionisation energy and +0.12 eV (+2.4%) in the gap."], "doubts": ["Some of these results are doubtful; see the notes after them."], "thickness_at_the_crystal's_density_nm": 1.48, "r²SCAN+rVV10_phase": "Of the 53 bonds that its middle has as cut, it has broken 0, and it has made 0 new. As vectors they lie 0.18 Å from the crystal's. The coordination there is 6.4. So it keeps its phase. It is only metastable, as another film that was found lies 0.56 eV a cell (28 meV per cation) lower in r²SCAN+rVV10, at the same lattice. Of the 53 bonds that that one's middle has as cut, it has broken 0, and it has made 6 new. As vectors they lie 0.47 Å from the crystal's. The coordination there is 6.6. So it has left its phase, as it was cut. Of the compound's crystals that we calculated, each turned and strained to fit, the nearest to its middle is tetragonal (P4₂/nmc), with the atoms a root-mean-square 0.05 Å off, and the next is cubic P-43m (the rhombohedral R3m phase before any strain), at 0.17 Å.", "energies": {"about": "The film's energy over that of its crystal and the gases, for the area of its two faces, so it's their mean. The cell takes up 4 HCl and gives off 2 H2O, as free molecules at 0 K.", "excess_energy_J_per_m2": {"r²SCAN+rVV10": 0.878, "r²SCAN": 0.718, "PBEsol": 0.702, "LDA": 0.835, "one-shot HSE06": 0.656, "spread_as_percent_of_the_main_value": 25}, "the_compound's_usual_phase": "monoclinic (P2₁/c)", "the_film's_energy_over_that_phase's_crystal_and_the_gases_meV_per_cation": {"r²SCAN+rVV10": 285.5, "r²SCAN": 255.1, "PBEsol": 252.8, "LDA": 278.6, "one-shot HSE06": 249.6}, "its_own_crystal's_part_of_that_meV_per_cation": {"r²SCAN+rVV10": 34.8, "r²SCAN": 50.0, "PBEsol": 52.3, "LDA": 40.1, "one-shot HSE06": 62.4}, "coverage": "2.19 × (O replaced by 2 Cl) per nm²", "energy_of_the_change_from_the_bare_film_eV": {"for": "each (O replaced by 2 Cl)", "r²SCAN+rVV10": -2.03, "r²SCAN": -1.8, "PBEsol": -1.683, "LDA": -1.996, "one-shot HSE06": -1.685, "methods_agree_on_the_sign": "yes"}}, "r²SCAN+rVV10_stress": {"about": "The film's stress beyond its crystal's, as the mean of its two faces. It's positive where a face would shrink, and x is along the cell's first axis.", "excess_stress_N_per_m": {"xx": 0.59, "yy": 2.16, "xy": 0.1}}, "r²SCAN+rVV10_polarisation": {"the_crystal's_bound_charge_by_formal_charges": "0.91 e on each face of the cell (32 μC/cm²), positive on the bottom", "cations'_mean_shift_against_the_anions_along_x_y_and_the_normal_A": {"in_the_crystal": [0.205, -0.115, -0.169], "in_the_film's_middle": [0.162, -0.075, -0.048]}, "about_that_shift": "The film's is the crystal's, plus the mean change in each middle cation's offset from the centre of the 8 anions that are its nearest in the unstrained crystal. ", "that_shift_in_the_middle_along_the_crystal's_as_percent_of_it": 60}, "levels_eV": {"the_top's_vacuum_over_the_bottom's": {"r²SCAN+rVV10": 1.6, "r²SCAN": 1.6, "PBEsol": 1.45, "LDA": 1.45}, "about_the_edges": "Against the vacuum beside each face. The film's own edges are its last filled and first empty levels, wherever in the film they lie. The crystal's edges are those of the bulk, placed by the mean potential at the middle layers' cations, so they leave out surface states and confinement.", "the_film's_own_edges": {"r²SCAN+rVV10": {"top": {"ionisation_energy": 7.94, "electron_affinity": 5.06}, "bottom": {"ionisation_energy": 6.35, "electron_affinity": 3.46}, "gap": 2.88}, "one-shot HSE06": {"top": {"ionisation_energy": 8.62, "electron_affinity": 4.59}, "bottom": {"ionisation_energy": 7.03, "electron_affinity": 2.99}, "gap": 4.04}}, "the_crystal's_edges": {"r²SCAN+rVV10": {"top": {"ionisation_energy": 8.87, "electron_affinity": 4.49}, "bottom": {"ionisation_energy": 7.28, "electron_affinity": 2.89}, "gap": 4.39}, "one-shot HSE06": {"top": {"ionisation_energy": 9.62, "electron_affinity": 4.02}, "bottom": {"ionisation_energy": 8.02, "electron_affinity": 2.42}, "gap": 5.6}}, "change_in_the_crystal's_ionisation_energy_from_the_bare_film_as_the_faces'_mean": {"r²SCAN+rVV10": 0.64, "one-shot HSE06": 0.63, "methods_agree_on_the_sign": "yes"}}, "r²SCAN+rVV10_structure": {"about": "Coordinations are Hoppe's effective ones, with their weighted bond lengths. An anion's charge is Bader's, with its hydrogens'. A face's anions are those down to 1.2 Å under its outer layer of cations.", "space_group_within_0.05_A": "P1", "its_cut_leaves_two_like_faces": false, "the_crystal": {"coordination": 6.8, "bond_A": 2.148, "bader_charge_e": 2.68, "anions": ["4 O on 3 cations at 2.12 Å, -1.33 e", "4 O on 4 cations at 2.19 Å, -1.35 e"]}, "layers_of_cations_from_the_top": {"coordination": [5.8, 6.2, 6.4, 6.4, 5.7], "bond_A": [2.171, 2.13, 2.134, 2.133, 2.159], "bader_charge_e": [2.64, 2.68, 2.68, 2.68, 2.63]}, "spacings_between_them_A": [2.992, 3.002, 2.999, 2.996], "their_changes_from_the_crystal's_percent": [0.9, 1.2, 1.1, 1.0], "each_face's_anions_and_any_foreign_ones_inside": {"top": ["1 Cl on 1 cation at 2.40 Å, -0.63 e", "1 Cl on 3 cations at 2.81 Å, -0.70 e", "6 O on 3 cations at 2.16 Å, -1.32 e", "1 O on 4 cations at 2.18 Å, -1.33 e"], "bottom": ["1 Cl on 2 cations at 2.72 Å, -0.70 e", "1 Cl on 3 cations at 2.76 Å, -0.72 e", "1 O on 2 cations at 1.99 Å, -1.24 e", "4 O on 3 cations at 2.13 Å, -1.32 e", "2 O on 4 cations at 2.24 Å, -1.35 e"]}, "cell_A": [[7.175, 0.0, 0.0], [3.572, 6.378, 0.0], [0.0, 0.0, 30.7]], "fractional_positions": {"Cl": "0.8558 0.5762 0.7717; 0.3639 0.2844 0.7403; 0.7515 0.9341 0.2388; 0.4692 0.6716 0.2283", "O": "0.7951 0.3097 0.7038; 0.2987 0.8581 0.7032; 0.7809 0.8878 0.7020; 0.1535 0.6183 0.6739; 0.6605 0.6593 0.6629; 0.1371 0.2233 0.6591; 0.5482 0.2325 0.6515; 0.9653 0.9723 0.6218; 0.4226 0.5970 0.6118; 0.4656 0.9793 0.6114; 0.9665 0.5488 0.6033; 0.8048 0.3294 0.5824; 0.3259 0.3356 0.5666; 0.7782 0.8845 0.5572; 0.2074 0.9328 0.5552; 0.6035 0.6401 0.5243; 0.1297 0.6705 0.5149; 0.0673 0.3023 0.5145; 0.6345 0.2311 0.5113; 0.4661 0.0139 0.4864; 0.9862 0.0261 0.4682; 0.4363 0.5606 0.4592; 0.8521 0.6266 0.4562; 0.2513 0.3215 0.4288; 0.7184 0.0047 0.4186; 0.7906 0.3570 0.4149; 0.2958 0.9155 0.4136; 0.1207 0.7026 0.3916; 0.6498 0.7171 0.3706; 0.4967 0.3231 0.3603; 0.1026 0.2416 0.3602; 0.8912 0.0038 0.3306; 0.3724 0.6992 0.3247; 0.4603 0.0438 0.3169; 0.9518 0.6164 0.3125; 0.7753 0.3983 0.2952; 0.3028 0.4065 0.2725; 0.1192 0.0363 0.2659", "Zr": "0.9492 0.5205 0.6960; 0.9772 0.0035 0.6866; 0.4740 0.5163 0.6804; 0.4740 0.9975 0.6795; 0.1321 0.2108 0.5909; 0.6534 0.6729 0.5886; 0.6398 0.1744 0.5884; 0.1292 0.6993 0.5847; 0.3117 0.3561 0.4942; 0.3018 0.8561 0.4929; 0.7974 0.8952 0.4895; 0.7906 0.3826 0.4851; 0.9676 0.5358 0.3946; 0.9714 0.0387 0.3946; 0.4572 0.5871 0.3935; 0.4474 0.0714 0.3881; 0.6329 0.7264 0.2993; 0.6037 0.2476 0.2992; 0.1190 0.2735 0.2950; 0.1250 0.7716 0.2870"}}, "notes_on_the_results": {"doubts": ["By formal charges, the crystal's polarisation and any moved ions leave over 11 μC/cm² on each face. So its energy and stress include those of the field and the changed polarisation throughout it, and aren't its faces' own.", "No barrier towards the lower film was calculated, so this one may only rest on a shoulder on the way there."]}, "run_times": ["a crystal's r²SCAN+rVV10 relaxation in VASP, with steps from PET-MAD, 10 runs (12 to 24 atoms): 274 to 1,537 s each on 16 vCPUs (AMD EPYC, Intel Xeon).", "a search of the faces with the learned potential PET-MAD, 5 runs (60 to 62 atoms): 288 to 778 s each on 16 vCPUs (AMD EPYC, Intel Xeon).", "a film's r²SCAN+rVV10 relaxation in VASP, with steps from PET-MAD, 9 runs (60 to 62 atoms): 636 to 2,165 s each on 16 vCPUs (AMD EPYC, Intel Xeon).", "relaxations with the learned potential PET-MAD, 4 runs (60 to 62 atoms): 39 to 103 s each on 8 vCPUs (AMD EPYC, Intel Xeon).", "a film's single points in VASP, in r²SCAN+rVV10, r²SCAN, PBEsol and the LDA, with Bader's charges by critic2, 2 runs (60 to 62 atoms): 1,529 to 2,123 s each on 16 vCPUs (AMD EPYC).", "a film's one-shot HSE06 single point in VASP, after one in r²SCAN+rVV10, 2 runs (60 to 62 atoms): 1,203 to 1,947 s each on 16 vCPUs (AMD EPYC).", "a crystal's single points in VASP, in r²SCAN+rVV10, r²SCAN, PBEsol and the LDA, with Bader's charges by critic2 (12 atoms): 209 s on 8 vCPUs (Intel Xeon).", "a crystal's one-shot HSE06 single point in VASP, after one in r²SCAN+rVV10, 3 runs (12 atoms): 171 to 297 s each on 8 vCPUs (AMD EPYC).", "a crystal's single points in VASP, in r²SCAN+rVV10, r²SCAN, PBEsol and the LDA, with Bader's charges by critic2, 2 runs (12 atoms): 179 to 240 s each on 16 vCPUs (AMD EPYC).", "a crystal's r²SCAN+rVV10 relaxation in VASP, with steps from PET-MAD, 2 runs (12 atoms): 330 to 446 s each on 8 vCPUs (Intel Xeon).", "a molecule's r²SCAN+rVV10 relaxation in VASP, and its single points in the other functionals, 2 runs (2 to 3 atoms): 239 to 457 s each on 16 vCPUs (AMD EPYC)."]}